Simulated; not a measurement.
{"formula": "Sc2Pd4CuSn", "space_group": "R-3m", "property": "Mössbauer parameters", "of": {"nucleus": "119Sn"}, "method": {"name": "r²SCAN", "program": "dft", "known_error": "In our tests its isomer shifts missed 27 measured ones by 0.12 mm/s on average, and its splittings were typically a quarter off, and too large for tin(II)."}, "notes": ["The parameters are for atoms at rest. Velocities are for the γ ray of 23.87 keV. The splitting has the sign of eQVzz, for the excited level's tabulated quadrupole moment Q of −132 mb (Stone, IAEA, INDC(NDS)-0833, 2021).", "The isomer shift is against CaSnO₃ or SnO₂, from the density at the nucleus by a straight line that is fitted to the measured shifts of 27 sites. How well it ranks similar crystals hasn't been tested.", "Spin–orbit coupling is left out, which can move the gradients at and beside Sn. In our tests it moved some heavy elements' by next to nothing, and Bi's in Bi₂Se₃ by over half."], "structure": {"cell": {"a": 4.514, "c": 22.315}, "sites": [["Sc", "6c", 0, 0, 0.254], ["Pd", "6c", 0, 0, 0.1215], ["Pd", "6c", 0, 0, 0.3729], ["Cu", "3a", 0, 0, 0], ["Sn", "3b", 0, 0, 0.5]], "relaxed_in": "r²SCAN", "starting_structure": "a calculated one from the Alexandria database"}, "values": {"sites": {"Sn": {"isomer_shift_mm_per_s": 1.44, "quadrupole_splitting_mm_per_s": 0.04, "Vzz_1e21_V_per_m2": -0.45, "asymmetry": 0, "Vzz_axis": "along c (towards a neighbouring Pd)"}}}, "ground_state": {"method": "r²SCAN", "program": "dft", "energy_above_hull_meV_per_atom": 54, "magnetic_order": "none"}, "notes_on_the_results": {"notes": ["By Löwdin's projections, Sn's valence shell holds 1.37 s and 3.22 p electrons, of which the p orbital along the axis of Vzz holds 1.08 electrons, and the two across it 1.07 each on average. These counts move charge from anions to cations, so they compare only between sites with like neighbours, and to about 0.03 electron. In our tests an imbalance of under 0.2 electron followed the gradient poorly. In a few test crystals an s electron was worth about +3.6 mm/s of shift, and a p electron −0.4."]}, "run_times": {"this_property": ["r²SCAN single point with electric field gradients (8 atoms, 2,916 k-points): 14 s on 16 vCPUs (AMD EPYC).", "r²SCAN single point with electric field gradients (8 atoms, 1,372 k-points): 23 s on 4 vCPUs (AMD EPYC).", "r²SCAN single point (8 atoms, 864 k-points): 17 s on 4 vCPUs (AMD EPYC).", "Together these used 6.4 vCPU-minutes."]}}